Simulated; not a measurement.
{"formula": "Ag2AlSnS4", "space_group": "I-4", "property": "orbital make-up of the electronic states", "method": {"name": "r²SCAN, with Löwdin's projections of the states", "program": "our DFT code", "known_error": "In our tests on 61 crystals, our DFT code and VASP agreed within 0.05 eV on a centre and 1 point on a share nine times in ten, but another choice of orbitals often changes a share by 10 to 60% of itself, and typically moves a centre by 0.1 eV, or by 0.3 for an early metal's d and 0.7 for a metal's p."}, "notes": ["Our DFT code projects the states on free atoms' orbitals, made orthogonal by Löwdin's method, and our own script averages over energy, so counts and shares are approximate.", "A shell's centre is the mean energy of the middle 80% of its filled states, over all its element's atoms, and its marks are the means around their 10% and 90% points. Its count includes its share of the bonds, so a formally empty shell has one too.", "Energies are from the Fermi level, and states are counted down to −12 eV, or −17 for Al 3p, Sn 5s, Sn 5p and S 3p. A shell may have gaps between its marks, so its centre is a mean and needn't be a level. Weight in a distant band can pull a mark far out, and the centre too.", "Densities of states are of both spins, and are converged to about 5%, except beside narrow peaks and in dips. Those at the Fermi level are averaged over about 0.1 eV, so beside a steep edge they take in its tail.", "The rest of the states lies in shells that aren't named, such as most elements' outer s, or in no orbital, as between the atoms. Most metals' empty p shells aren't projected on, so their neighbours' counts and shares take in part of that weight.", "These states are calculated without spin–orbit coupling, which would split Sn 5p."], "caution": "The crystal's structure or ground state is in some doubt; see the notes after the results.", "structure": {"cell": {"a": 5.819, "c": 11.239}, "sites": [["Ag", "2a", 0, 0, 0], ["Ag", "2c", 0, 0.5, 0.25], ["Al", "2b", 0, 0, 0.5], ["Sn", "2d", 0, 0.5, 0.75], ["S", "8g", 0.2233, 0.2317, 0.3867]], "relaxed_in": "r²SCAN", "starting_structure": "a calculated one from the Alexandria database"}, "values": {"filled_shells": {"Ag 4d": {"electrons_per_atom": 9.8, "centre_eV": -3.92, "lower_mark_eV": -5.2, "upper_mark_eV": -2.1}, "Al 3p": {"electrons_per_atom": 1.6, "centre_eV": null, "lower_mark_eV": null, "upper_mark_eV": -2.7}, "Sn 5s": {"electrons_per_atom": 1.6, "centre_eV": -6.85, "lower_mark_eV": -11.6, "upper_mark_eV": -0.3}, "Sn 5p": {"electrons_per_atom": 1.7, "centre_eV": null, "lower_mark_eV": null, "upper_mark_eV": -2.7}, "S 3p": {"electrons_per_atom": 4.8, "centre_eV": -3.99, "lower_mark_eV": -6.3, "upper_mark_eV": -1.6}}, "states_at_the_fermi_level_per_eV_per_atom": 0.16, "mean_states_per_eV_per_atom_in_ranges_from_the_fermi_level": {"−1.5 to 0 eV": 0.22, "−0.3 to 0 eV": 0.36, "0 to 0.3 eV": 0.15, "0 to 1.5 eV": 0.084}, "shares_at_the_fermi_level_percent": {"S 3p": 57, "Sn 5s": 27, "Ag 4d": 4, "Al 3p": 3, "the rest": 9}, "states_at_the_fermi_level_per_eV_per_atom_of_its_element": {"Ag 4d": 0.025, "Al 3p": 0.031, "Sn 5s": 0.34, "Sn 5p": 0.003, "S 3p": 0.18}}, "ground_state": {"method": "r²SCAN", "program": "our DFT code", "energy_above_hull_meV_per_atom": 99, "magnetic_order": "ferromagnetic", "kind_of_order_is_decided_in_this_method": false}, "notes_on_the_results": {"notes": ["Part of Al 3p lies far down, among the s bands, which pull its lower mark down to −14.0 eV, and can pull its centre too, which comes out at −7.88 eV, so neither is given as a value.", "Part of Sn 5p lies far down, among the s bands, which pull its lower mark down to −13.9 eV, and can pull its centre too, which comes out at −5.71 eV, so neither is given as a value.", "Within 1.5 eV of the Fermi level the density of states, per eV and atom and averaged over about 0.1 eV, is highest (0.85) at −1.40 eV. Unaveraged, it is under 0.002, as in a gap or a very light band, from about +0.59 to +1.64 eV.", "The remaining notes are on the crystal's structure and ground state.", "The magnetic order is undecided, since a rougher run with opposed spins, which are slight within the atomic spheres, ended near or below parallel spins and wasn't followed up. DFT often gives a metal weak moments that the real one lacks, so this one's may not be real."]}, "run_times": {"this_property": ["Our DFT code, r²SCAN single point with density of states (8 atoms, 7×7×7 k-mesh, 13×13×13 k-mesh for the density of states, spin-polarised): 55 s on 16 vCPUs (AMD EPYC)."]}}